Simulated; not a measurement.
{"formula": "YCu2GaSi", "space_group": "I4mm", "property": "relaxed structure and formation energy", "method": {"name": "r²SCAN", "program": "dft", "known_error": "On alloys and other crystals with few anions or none in our tests, it missed measured formation enthalpies by 0.05 eV per atom and volumes by 1.5% on average. Its competing phases and elements may have used one too. Put on one zero, their energies agreed within 0.13 meV per atom in nine of ten, but about one magnetic run in fifty ended in another state."}, "notes": ["A learned potential took the relaxation's first steps, and DFT finished it. No distortion of lower symmetry was looked for, except any that an order of spins or orbitals brings, so the crystal may be unstable against one.", "The hull is built from a list of measured and predicted phases of these elements, in the same method. Most of those were relaxed by a learned potential and then loosely by DFT, which in a few left the potential's cell as it was.", "In our tests the cohesive energies of 22 transition metals missed by 0.4 eV per atom on average, and a compound carries its elements' errors in proportion.", "The states at the Fermi level are averaged over about 0.1 eV.", "Our list of phases has no other structure of this formula, so none was compared."], "structure": {"cell": {"a": 4.028, "c": 9.99}, "sites": [["Y", "2a", 0, 0, 0], ["Cu", "4b", 0, 0.5, 0.2423], ["Ga", "2a", 0, 0, 0.3785], ["Si", "2a", 0, 0, 0.6208]], "relaxed_in": "r²SCAN", "before_relaxation": {"source": "a guess, made by putting other elements into another crystal's structure, and relaxing or resizing it with learned potentials", "space_group": "I4mm", "cell": {"a": 4.001, "c": 10.07}, "sites": [["Y", "2a", 0, 0, 0], ["Cu", "4b", 0, 0.5, 0.2408], ["Ga", "2a", 0, 0, 0.3772], ["Si", "2a", 0, 0, 0.6171]]}}, "values": {"formation_energy_eV_per_atom": -0.566, "energy_above_hull_meV_per_atom": 0, "cohesive_energy_eV_per_atom": 4.45, "band_gap_eV": 0.0, "states_at_fermi_level_per_eV_per_atom": 0.3, "unenhanced_sommerfeld_coefficient_mJ_per_K2_per_mol_of_atoms": 0.7, "density_g_per_cm3": 6.43, "volume_Å3_per_atom": 16.21, "magnetic_order": "none", "dimensions_of_bonding": 3, "is_polar": true, "nearest_neighbours_Å": {"Cu–Si": 2.35, "Ga–Si": 2.42, "Y–Si": 3.09}, "neighbours": {"Y": "4 Si at 3.09 Å, 4 Ga at 3.10 Å and 8 Cu (4 at 3.15 and 4 at 3.27 Å)", "Cu": "2 Si at 2.35 Å, 2 Ga at 2.43 Å, 4 Cu at 2.85 Å and 4 Y (2 at 3.15 and 2 at 3.27 Å)", "Ga": "1 Si at 2.42 Å, 4 Cu at 2.43 Å and 4 Y at 3.10 Å", "Si": "4 Cu at 2.35 Å, 1 Ga at 2.42 Å and 4 Y at 3.09 Å"}, "lowest_mixture_of_other_formulas": [{"formula": "YCu2Si2", "space_group": "I4/mmm", "share_of_atoms": 0.5, "formation_energy_eV_per_atom": -0.632, "structure_is_from": "the Materials Project"}, {"formula": "YCu3Ga2", "space_group": "Cmmm", "share_of_atoms": 0.3, "formation_energy_eV_per_atom": -0.417, "structure_is_by_analogy": true}, {"formula": "YCuGa2", "space_group": "Cmcm", "share_of_atoms": 0.2, "formation_energy_eV_per_atom": -0.596, "structure_is_by_analogy": true}], "energy_above_that_mixture_meV_per_atom": -5}, "notes_on_the_results": {"notes": ["The formation energy is relative to hcp Y (ferromagnetic in r²SCAN, unlike the real metal; the moments lower it by about 40 meV per atom), fcc Cu, α-Ga and diamond Si.", "The relaxed crystal is itself among the listed phases, one built by analogy with a form of CeCu₂GeSi.", "No lower state came from starting with parallel or opposed spins."]}, "run_times": {"relaxation_and_ground_state": ["The learned potential PET-MAD, first guess at the structure, which DFT may not use (5 atoms): 14 s on 4 vCPUs (AMD EPYC).", "r²SCAN single point, 10 runs: from 6 s (5 atoms, 576 k-points, light settings) to 30 s (10 atoms, 200 k-points, spin-polarised, light settings) on 4 vCPUs (AMD EPYC), summing to 2.3 min.", "r²SCAN single point (10 atoms, 288 k-points, spin-polarised, light settings): 19 s on 16 vCPUs (AMD EPYC).", "r²SCAN relaxation, 2 runs (5 atoms, 5 steps): 16 s (512 k-points) and 22 s (1,125 k-points) on 4 vCPUs (AMD EPYC).", "r²SCAN single point with band energies (5 atoms, 576 k-points, bands at 284 k-points): 21 s on 4 vCPUs (AMD EPYC).", "Together these used 19 vCPU-minutes."]}}